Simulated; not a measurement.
{"formula": "Na3PuV2S6", "space_group": "C2/m", "property": "relaxed structure and formation energy", "method": {"name": "r²SCAN", "program": "dft", "known_error": "On compounds of Pa to Cm in our tests, with or without rVV10, it missed over 50 measured formation enthalpies by 0.07 to 0.08 eV per atom and 147 volumes by 2.2% on average."}, "notes": ["A learned potential took the relaxation's first steps, and DFT finished it. No distortion of lower symmetry was looked for, except any that an order of spins or orbitals brings, so the crystal may be unstable against one.", "The values with spin–orbit coupling rest on a further run, with no atom moved and the spins started along c. All the others leave it out. With Pa to Cm we haven't tested the coupling's effect on the formation energy against measurement, and it can differ much between functionals and between programs.", "The hull is built from a list of measured and predicted phases of these elements, in the same method. Most of those were relaxed by a learned potential and then loosely by DFT, which in a few left the potential's cell as it was.", "In our tests the cohesive energies of 22 transition metals missed by 0.4 eV per atom on average, and a compound carries its elements' errors in proportion.", "In our tests the cohesive energies of Th to Cm missed by up to 1 eV per atom.", "The density takes Pu's mass number as 244.", "A label such as Na1 counts that element's sites, in the structure's order.", "Our list of phases has no other structure of this formula, so none was compared.", "A partly filled 5f shell has several states in r²SCAN, and a calculation can end in one that is up to 0.1 eV per atom above the lowest, with another gap and another ranking of the magnetic orders.", "The moments on plutonium are the spins alone, without the orbital moment, which opposes the spin and is usually as large or larger. The real moments on plutonium, and their order, may be quite different, or they may vanish. With five 5f electrons plutonium's real moment is about 1 μB at most, and with six it is zero, so a larger spin here doesn't mean a larger real moment.", "Plutonium has no stable isotope, so this crystal is radioactive.", "r²SCAN can choose the wrong magnetic order, or give one to a crystal that really has none."], "structure": {"cell": {"a": 6.404, "b": 11.161, "c": 6.942, "beta": 108.21}, "sites": [["Na", "2a", 0, 0, 0], ["Na", "4g", 0, 0.3375, 0], ["Pu", "2d", 0, 0.5, 0.5], ["V", "4h", 0, 0.1663, 0.5], ["S", "4i", 0.2152, 0, 0.7148], ["S", "8j", 0.2504, 0.1791, 0.2873]], "relaxed_in": "r²SCAN", "before_relaxation": {"source": "a calculated one from the Alexandria database", "space_group": "C2/m", "cell": {"a": 6.41, "b": 11.109, "c": 6.983, "beta": 108.05}, "sites": [["Na", "2a", 0, 0, 0], ["Na", "4g", 0, 0.3384, 0], ["Pu", "2d", 0, 0.5, 0.5], ["V", "4h", 0, 0.1674, 0.5], ["S", "4i", 0.2103, 0, 0.7106], ["S", "8j", 0.2489, 0.1802, 0.2893]]}}, "values": {"formation_energy_eV_per_atom": -1.528, "energy_above_hull_meV_per_atom": 3, "cohesive_energy_eV_per_atom": 4.32, "band_gap_eV": 0.11, "gap_is_direct": false, "least_direct_gap_eV": 0.17, "density_g_per_cm3": 4.28, "volume_Å3_per_atom": 19.64, "magnetic_order": "ferromagnetic", "kind_of_order_is_decided_in_this_method": true, "net_moment_μB_per_formula_unit": 9.0, "formation_energy_with_spin_orbit_eV_per_atom": -1.535, "band_gap_with_spin_orbit_eV": 0.13, "dimensions_of_bonding": 3, "is_polar": false, "nearest_neighbours_Å": {"V–S": 2.5, "Pu–S": 2.69, "Na–S": 2.74}, "neighbours": {"Na1": "6 S (2 at 2.74 and 4 at 2.92 Å) [NaS₆ octahedron, angles 78 to 102°]", "Na2": "6 S (2 at 2.77, 2 at 2.88 and 2 at 2.93 Å) [NaS₆ octahedron, angles 78 to 102°]", "Pu": "6 S at 2.69 Å [PuS₆ octahedron, angles 84 to 96°]", "V": "6 S (4 at 2.50 and 2 at 2.51 Å) [VS₆ octahedron, angles 84 to 93°]", "S1": "2 V at 2.51 Å, 1 Pu at 2.69 Å and 3 Na (1 at 2.74 and 2 at 2.88 Å)", "S2": "2 V at 2.50 Å, 1 Pu at 2.69 Å and 3 Na (1 at 2.77, 1 at 2.92 and 1 at 2.93 Å)"}, "shortest_distances_of_other_pairs_Å": {"Na–Na": 3.63, "Pu–V": 3.7, "V–V": 3.71, "Na–Pu": 3.92, "Na–V": 3.92}, "lowest_mixture_of_other_formulas": [{"formula": "NaVS2", "space_group": "R-3m", "share_of_atoms": 0.667, "formation_energy_eV_per_atom": -1.327, "structure_is_from": "the Materials Project"}, {"formula": "NaPuS2", "space_group": "R-3m", "share_of_atoms": 0.333, "formation_energy_eV_per_atom": -1.938, "structure_is_by_analogy": true}], "energy_above_that_mixture_meV_per_atom": 3}, "notes_on_the_results": {"notes": ["Through its 6 S, each Na shares edges with 6 Na, 2 Pu and 4 V, and corners with 2 Pu and 4 V. Through its 6 S, Pu shares edges with 6 Na and 6 V, and corners with 6 Na. Through its 6 S, V shares edges with 6 Na, 3 Pu and 3 V, and corners with 6 Na.", "The formation energy is relative to bcc Na, distorted δ-Pu (not its usual form, antiferromagnetic in r²SCAN, unlike the real metal), bcc V and orthorhombic S₈.", "The band gap is indirect, from a point near k = (0.01, 0.37, −0.5) to a point near k = (0.33, 1, −0.38). Both edges of the gap belong to the majority spin. The least direct gap within one spin lies at a point near k = (0.05, 0.34, 0.41). r²SCAN puts the filled 5f levels of plutonium too high and the empty ones too low, so the real gap may be much wider than r²SCAN's. Here k is in the reciprocal axes of the conventional cell.", "Spin–orbit coupling changes the gap by at most a third, and on average narrows the direct gaps by under a third of the least one, so the bands are taken not to be inverted by it."]}, "run_times": {"relaxation_and_ground_state": ["The learned potential PET-OMat, first guess at the structure, which DFT may not use (12 atoms): 8 s on 4 vCPUs (Intel Xeon).", "r²SCAN single point, 5 runs (12 atoms, spin-polarised): from 67 s to 2.1 min (both of those: 60 k-points, light settings) on 4 vCPUs (Intel Xeon), summing to 7.1 min.", "r²SCAN single point, 17 runs (spin-polarised): from 38 s (24 atoms, 32 k-points, light settings) to 12 min (48 atoms, 128 k-points) on 16 vCPUs, summing to 35 min.", "r²SCAN relaxation, 2 runs (spin-polarised): 2.8 min (12 atoms, 100 k-points, 6 steps) and 16 min (48 atoms, 48 k-points, 8 steps) on 16 vCPUs (Intel Xeon).", "r²SCAN single point with band energies, 4 runs (12 atoms, spin-polarised): from 18 s (60 k-points, bands at 17 k-points) to 4.0 min (8×8×8 k-mesh, bands at 17 k-points) on 16 vCPUs, summing to 11 min.", "r²SCAN+SOC single point with band energies, 2 runs (12 atoms, 60 k-points): 72 s (bands at 17 k-points) and 8.0 min (with a search for the band edges over many further k-points) on 16 vCPUs.", "Together these used 20 vCPU-hours."]}}